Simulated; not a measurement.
{"formula": "Nb2MnRh3", "space_group": "Cmmm", "property": "orbital make-up of the electronic states", "method": {"name": "r²SCAN, with Löwdin's projections of the states", "program": "our DFT code", "known_error": "In our tests on 61 crystals, our DFT code and VASP agreed within 0.05 eV on a centre and 1 point on a share nine times in ten, but another choice of orbitals often changes a share by 10 to 60% of itself, and typically moves a centre by 0.1 eV, or by 0.3 for an early metal's d and 0.7 for a metal's p."}, "notes": ["Our DFT code projects the states on free atoms' orbitals, made orthogonal by Löwdin's method, and our own script averages over energy, so counts and shares are approximate.", "A shell's centre is the mean energy of the middle 80% of its filled states, over all its element's atoms, and its marks are the means around their 10% and 90% points. Its count includes its share of the bonds, so a formally empty shell has one too.", "Energies are from the Fermi level, and states are counted down to −12 eV, or −17 for Nb 4d. A shell may have gaps between its marks, so its centre is a mean and needn't be a level. Weight in a distant band can pull a mark far out, and the centre too.", "Densities of states are of both spins, and are converged to about 5%, except beside narrow peaks and in dips. Those at the Fermi level are averaged over about 0.1 eV, so beside a steep edge they take in its tail.", "The rest of the states lies in shells that aren't named, such as most elements' outer s, or in no orbital, as between the atoms. Most metals' empty p shells aren't projected on, so their neighbours' counts and shares take in part of that weight.", "The remaining notes are on the crystal's structure and ground state.", "r²SCAN can give a metal moments that are too large, or that the real one lacks, and can choose the wrong order."], "structure": {"cell": {"a": 4.019, "b": 12.048, "c": 3.72}, "sites": [["Nb", "4i", 0, 0.3388, 0], ["Mn", "2a", 0, 0, 0], ["Rh", "2c", 0.5, 0, 0.5], ["Rh", "4j", 0, 0.1652, 0.5]], "relaxed_in": "r²SCAN", "starting_structure": "a calculated one from the Alexandria database"}, "values": {"filled_shells": {"Nb 4d": {"electrons_per_atom": 4.1, "centre_eV": -2.96, "lower_mark_eV": -5.1, "upper_mark_eV": -0.5}, "Mn 3d": {"electrons_per_atom": 5.5, "centre_eV": -2.91, "lower_mark_eV": -4.7, "upper_mark_eV": -1.0}, "Rh 4d": {"electrons_per_atom": 8.3, "centre_eV": -3.14, "lower_mark_eV": -4.9, "upper_mark_eV": -1.2}}, "states_at_the_fermi_level_per_eV_per_atom": 0.54, "mean_states_per_eV_per_atom_in_ranges_from_the_fermi_level": {"−1.5 to 0 eV": 0.81, "−0.3 to 0 eV": 0.61, "0 to 0.3 eV": 0.55, "0 to 1.5 eV": 0.89}, "shares_at_the_fermi_level_percent": {"Nb 4d": 41, "Rh 4d": 31, "Mn 3d": 13, "the rest": 15}, "states_at_the_fermi_level_per_eV_per_atom_of_its_element": {"Nb 4d": 0.67, "Mn 3d": 0.44, "Rh 4d": 0.33}}, "ground_state": {"method": "r²SCAN", "program": "our DFT code", "energy_above_hull_meV_per_atom": 11, "magnetic_order": "ferromagnetic"}, "notes_on_the_results": {"notes": ["Within 1.5 eV of the Fermi level the density of states, per eV and atom and averaged over about 0.1 eV, is highest (1.20) at the upper end of that range. Within 1.5 eV of the Fermi level it is lowest (0.53) at +0.05 eV."]}, "run_times": {"this_property": ["Our DFT code, r²SCAN single point with density of states (6 atoms, 810 k-points, 5,202-point k-mesh for the density of states, spin-polarised): 56 s on 16 vCPUs (AMD EPYC)."]}}